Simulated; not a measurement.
{"formula": "Zr2Ni2AlBi", "space_group": "I-42d", "property": "relaxed structure and formation energy", "method": {"name": "r²SCAN", "program": "dft", "known_error": "On alloys and other crystals with few anions or none in our tests, it missed measured formation enthalpies by 0.05 eV per atom and volumes by 1.5% on average. Its competing phases and elements may have used one too. Put on one zero, their energies agreed within 0.13 meV per atom in nine of ten, but about one magnetic run in fifty ended in another state."}, "notes": ["A learned potential took the relaxation's first steps, and DFT finished it. No distortion of lower symmetry was looked for, except any that an order of spins or orbitals brings, so the crystal may be unstable against one.", "The values with spin–orbit coupling rest on a further run, with no atom moved. All the others leave it out. In our tests on four compounds of Pb, formation energies lay 0.12 eV per atom below measured enthalpies on average without the coupling, and 0.03 below with it.", "The hull is built from a list of measured and predicted phases of these elements, in the same method. Most of those were relaxed by a learned potential and then loosely by DFT, which in a few left the potential's cell as it was.", "In our tests the cohesive energies of 22 transition metals missed by 0.4 eV per atom on average, and a compound carries its elements' errors in proportion.", "Without spin–orbit coupling, which lowers free atoms of Tl, Pb, Bi and Po, the cohesive energy is too high.", "Our list of phases has no other structure of this formula, so none was compared.", "In an intermetallic compound, boride, carbide or silicide of a transition metal, the gap in r²SCAN can be too wide as well as too narrow."], "caution": "Some of these results are doubtful; see the notes after them.", "structure": {"cell": {"a": 6.09, "c": 12.172}, "sites": [["Zr", "8c", 0, 0, 0.2425], ["Ni", "8d", 0.2361, 0.25, 0.125], ["Al", "4a", 0, 0, 0], ["Bi", "4b", 0, 0, 0.5]], "relaxed_in": "r²SCAN", "before_relaxation": {"source": "a calculated one from the Open Quantum Materials Database", "space_group": "I-42d", "cell": {"a": 6.113, "c": 12.221}, "sites": [["Zr", "8c", 0, 0, 0.243], ["Ni", "8d", 0.2363, 0.25, 0.125], ["Al", "4a", 0, 0, 0], ["Bi", "4b", 0, 0, 0.5]]}}, "values": {"formation_energy_eV_per_atom": -0.602, "energy_above_hull_meV_per_atom": 0, "cohesive_energy_eV_per_atom": 5.03, "band_gap_eV": 0.69, "gap_is_direct": true, "least_direct_gap_eV": 0.69, "density_g_per_cm3": 7.88, "volume_Å3_per_atom": 18.81, "magnetic_order": "none", "formation_energy_with_spin_orbit_eV_per_atom": -0.582, "band_gap_with_spin_orbit_eV": 0.67, "least_direct_gap_with_spin_orbit_eV": 0.67, "dimensions_of_bonding": 3, "is_polar": false, "nearest_neighbours_Å": {"Zr–Ni": 2.54, "Ni–Al": 2.59, "Ni–Bi": 2.69}, "neighbours": {"Zr": "4 Ni (2 at 2.54 and 2 at 2.74 Å), 3 Al (1 at 2.95 and 2 at 3.05 Å) and 3 Bi (2 at 3.05 and 1 at 3.13 Å)", "Ni": "4 Zr (2 at 2.54 and 2 at 2.74 Å), 2 Al at 2.59 Å and 2 Bi at 2.69 Å", "Al": "4 Ni at 2.59 Å and 6 Zr (2 at 2.95 and 4 at 3.05 Å)", "Bi": "4 Ni at 2.69 Å and 6 Zr (4 at 3.05 and 2 at 3.13 Å)"}, "lowest_mixture_of_other_formulas": [{"formula": "Ni2ZrAl", "space_group": "P6_3/mmc", "share_of_atoms": 0.667, "formation_energy_eV_per_atom": -0.639, "structure_is_from": "OQMD"}, {"formula": "ZrBi", "space_group": "Cmcm", "share_of_atoms": 0.333, "formation_energy_eV_per_atom": -0.477, "structure_is_from": "the Materials Project"}], "energy_above_that_mixture_meV_per_atom": -18}, "notes_on_the_results": {"notes": ["With a gap as narrow as this crystal's, r²SCAN can put the wrong valley lowest, as it does in Ge.", "The formation energy is relative to ω-Zr (lower in r²SCAN than its usual form), ferromagnetic fcc Ni, fcc Al and rhombohedral Bi.", "No moments survive from a start with parallel spins.", "The band gap is direct, at Γ. The valence bands are as high at a point near k = (0.13, 0, 0.22), to within 0.01 eV. Here k is in the reciprocal axes of the conventional cell.", "Spin–orbit coupling changes the gap little, and narrows the direct gaps little on average, so the bands are taken not to be inverted by it."]}, "run_times": {"relaxation_and_ground_state": ["The learned potential PET-OMat, first guess at the structure, which DFT may not use (12 atoms): 9 s on 4 vCPUs (AMD EPYC).", "r²SCAN single point, 4 runs (12 atoms): from 14 s (75 k-points) to 22 s (75 k-points, spin-polarised) on 4 vCPUs (AMD EPYC), summing to 74 s.", "r²SCAN relaxation (12 atoms, 75 k-points, 5 steps): 24 s on 4 vCPUs (AMD EPYC).", "r²SCAN single point with band energies, 2 runs (12 atoms, 5×5×5 k-mesh): 22 s (bands at 18 k-points) and 34 s (bands at 70 k-points) on 4 vCPUs (AMD EPYC).", "r²SCAN+SOC single point with band energies, 2 runs (12 atoms, 75 k-points): 17 s (bands at 9 k-points) and 24 s (with a search for the band edges over many further k-points) on 16 vCPUs (AMD EPYC).", "Together these used 22 vCPU-minutes."]}}